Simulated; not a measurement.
{"material": "amorphous SiO₂/largely crystalline HfO₂ with an oxide layer of 75% V and 25% W", "family": "dipole layers between amorphous silica and largely crystalline hafnia", "design": {"dopant": "W", "codopant": "V", "share": 75}, "added_cations_1e14_per_cm2": {"V": 5.44, "W": 1.81}, "method": "Learned potentials made this structure. NEP89 quenched the two films, and PET-MAD relaxed them, and then, with every mass set to 25 u, melted the middle of the stack at 5000 K, held it at 3200 K for 4.5 ps, cooled it to 1400 K in 9 ps and then to 100 K, and relaxed it. r²SCAN at 500 eV (PAW, Γ point, dipole correction) then relaxed it for up to 12 steps, towards 0.12 eV/Å. Atoms tagged 0 stayed where the potentials put them, and those tagged 2 moved as one body. The undoped stacks' and crystalline oxides' values were calculated beforehand in the DFT code, with the same PAW files. A threshold shift is the vacuum step of a blank, which is the same stack with a layer of HfO₂, less this stack's.", "check_against_measurements": "This method missed its check: for six elements, differences between mean shifts were 0.32 V off, where 0.25 was allowed and predicting no change gives 0.44. That supports a large change's direction, and not its size. The other quantities are unchecked. No measured shift was compared for V. No measured shift was compared for W.", "limits": "There is no silicon channel, gate metal or fixed charge, and the layer was put at the interface by hand. The potentials have no explicit long-range electrostatics. PET-MAD's energies favour large dipoles more than r²SCAN's do, so it probably exaggerates differences between layers. The slab's free faces can set its gap. The melt's height is fixed by an assumed volume for each oxide, which the added thickness mostly repeats.", "note": "This is one small glass. Its step scatters from glass to glass by 0.6 to 1.2 V, depending on the layer, so only the mean of many is a prediction. A state's shares are as the DFT code divides it among the atoms, and another division would give other shares.", "zero_of_the_shifts": "The blank only adds HfO₂ to HfO₂, which should shift nothing, yet its vacuum step lies 0.26 ± 0.05 V from that of the stack with no layer, for an unknown cause. So the zero of these shifts is unsure by about that much, and those from the blank were mostly more negative than the measured ones. This layer's mean shift is negative from the blank and positive from the stack with no layer, so the calculation doesn't show which way it moves a threshold.", "threshold_shift_of_all_cells_V": {"mean": -0.19, "standard_error": 0.072, "cells": 119, "mean_from_the_stack_with_no_layer": 0.081}, "r2SCAN": {"vacuum_step_hafnia_less_silica_eV": -0.194, "slab_gap_eV": 1.833, "highest_filled_state_shares": {"Si": 0.0, "O": 0.94, "Hf": 0.05, "V": 0.01, "W": 0.0}, "lowest_empty_state_shares": {"Si": 0.02, "O": 0.28, "Hf": 0.01, "V": 0.69, "W": 0.0}, "threshold_shift_V": -1.334, "largest_force_left_eV_per_angstrom": 0.078, "dopants": {"V": {"effective_coordination_number": 3.83, "oxygen_bond_angstrom": 1.739, "share_of_its_oxygens_on_Si": 0.21, "share_of_its_oxygens_on_Hf": 0.62}, "W": {"effective_coordination_number": 4.56, "oxygen_bond_angstrom": 1.85, "share_of_its_oxygens_on_Si": 0.2, "share_of_its_oxygens_on_Hf": 0.6}}, "Si_O_Si_bridges": 44, "oxygens_on_one_Si": 8, "O_O_bonds": 0}, "structure_from_the_learned_potentials": {"cell_angstrom": [10.5, 10.5, 30.0], "elements": "Si O O O O O O O O O Si O Si O O Si Si Si O O O O Si O O O O O Si O O Si O O O Si Si O O O O O O O O Si O Si O O Si Si Si O Si Si Si Si O O Si O O Si O O O Si O O Si O O O Hf Hf Hf O O Hf Hf O O O O Hf O O O Hf O O Hf O O O Hf O O Hf Hf Hf O Hf O O O O Hf O Hf O O O Hf Hf O O O O Hf O Hf O Hf O O O O Hf O O O O O O O Hf O O O O Hf Hf O V O O V O V O O O V O O O O V W O O O V O O W O O O O O", "tags": "10111111100010110000100100100100111111000100100010111111100011001100011121121111111122221112121212122121122122222111212221212212122211211121122211111111111111111111111111111", "positions_angstrom": [[6.713, 4.19, 11.457], [1.604, 3.578, 8.53], [9.17, 1.694, 9.249], [10.322, 3.782, 10.415], [7.364, 5.612, 11.968], [8.125, 9.973, 10.013], [6.883, 0.506, 12.288], [5.658, 4.614, 10.286], [5.613, 9.441, 10.498], [5.848, 6.997, 8.893], [1.526, 3.075, 6.997], [8.261, 9.441, 5.266], [9.262, 2.595, 10.55], [1.726, 1.472, 6.932], [4.725, 7.86, 16.571], [0.339, 8.026, 11.546], [8.939, 3.014, 5.912], [4.393, 4.19, 6.939], [9.164, 0.213, 7.389], [5.529, 4.785, 5.88], [3.954, 0.882, 10.386], [5.599, 0.946, 6.094], [9.341, 0.075, 5.771], [5.531, 0.29, 16.954], [7.541, 5.536, 7.45], [2.897, 3.779, 6.333], [9.812, 1.616, 11.751], [0.413, 10.182, 5.509], [8.28, 0.438, 8.709], [1.806, 7.537, 11.98], [4.138, 5.215, 8.172], [7.196, 8.347, 5.898], [1.801, 5.335, 10.645], [7.465, 8.312, 11.864], [1.382, 0.49, 9.898], [5.001, 1.584, 16.058], [1.557, 9.45, 9.345], [6.123, 3.162, 12.578], [1.435, 9.415, 7.749], [3.192, 10.084, 5.861], [8.231, 4.339, 5.208], [5.565, 1.463, 14.518], [5.116, 2.912, 7.635], [6.744, 0.899, 8.424], [8.262, 6.793, 9.736], [7.1, 5.345, 5.89], [7.702, 2.66, 6.936], [7.386, 6.855, 8.394], [3.036, 9.003, 9.845], [7.171, 6.848, 5.21], [1.384, 3.904, 10.081], [4.896, 5.816, 9.486], [2.47, 1.258, 10.86], [7.853, 3.281, 10.777], [4.347, 9.957, 9.684], [8.142, 6.908, 11.364], [7.025, 9.752, 11.228], [1.708, 10.411, 6.493], [7.702, 8.119, 7.427], [9.097, 1.572, 5.12], [6.679, 1.802, 13.368], [3.285, 5.755, 12.99], [4.488, 10.1, 8.09], [6.295, 1.896, 7.233], [0.437, 8.482, 9.983], [5.534, 2.984, 16.77], [5.653, 8.899, 5.916], [4.717, 10.113, 6.481], [10.487, 3.394, 6.423], [2.285, 2.84, 10.891], [2.738, 6.283, 11.558], [3.985, 6.571, 10.581], [4.634, 5.959, 24.88], [1.093, 7.861, 19.235], [1.243, 4.465, 16.95], [6.072, 9.462, 23.353], [9.364, 1.898, 15.599], [2.422, 7.382, 15.191], [3.093, 9.604, 17.697], [7.545, 0.655, 20.691], [2.529, 7.787, 20.761], [3.065, 5.675, 16.895], [6.278, 2.489, 21.269], [6.244, 6.154, 20.986], [2.192, 5.961, 24.828], [0.822, 2.461, 23.348], [9.884, 9.46, 24.879], [4.958, 0.712, 23.062], [7.396, 7.997, 16.56], [4.796, 5.658, 19.651], [3.616, 1.238, 19.052], [10.206, 7.711, 23.065], [2.336, 7.55, 17.413], [4.959, 7.71, 23.066], [8.362, 10.337, 18.679], [10.208, 4.212, 23.064], [10.237, 9.47, 19.486], [2.192, 2.461, 24.821], [0.673, 0.919, 16.519], [8.738, 4.209, 24.457], [6.075, 2.46, 23.358], [7.776, 4.043, 20.665], [9.884, 5.96, 24.879], [7.642, 7.809, 20.831], [1.05, 9.48, 21.218], [4.958, 4.209, 23.065], [2.233, 0.708, 22.866], [0.894, 4.498, 19.087], [0.823, 5.961, 23.353], [2.192, 9.464, 24.826], [3.486, 4.208, 24.454], [7.443, 2.463, 24.835], [7.486, 4.206, 22.873], [5.638, 8.875, 18.796], [2.074, 4.254, 20.741], [10.172, 6.108, 19.41], [7.485, 0.716, 22.873], [3.843, 2.149, 21.306], [7.485, 7.71, 22.872], [4.633, 9.46, 24.877], [3.486, 0.709, 24.451], [8.69, 2.328, 20.52], [6.072, 5.959, 23.355], [3.519, 7.12, 18.987], [3.487, 7.709, 24.455], [7.442, 9.464, 24.826], [6.423, 9.376, 21.266], [2.236, 4.212, 22.867], [1.127, 0.425, 19.037], [8.737, 7.71, 24.456], [9.886, 2.459, 24.877], [10.206, 0.71, 23.061], [10.301, 3.568, 15.977], [8.404, 0.038, 15.954], [4.633, 2.458, 24.88], [6.153, 3.843, 19.281], [5.874, 0.918, 19.467], [2.338, 0.64, 20.713], [7.443, 5.962, 24.828], [7.385, 5.053, 16.105], [0.946, 6.02, 21.139], [2.235, 7.71, 22.871], [0.823, 9.461, 23.352], [8.738, 0.71, 24.456], [3.475, 5.929, 21.145], [4.807, 2.368, 19.973], [8.909, 9.589, 21.016], [2.053, 0.757, 12.368], [4.723, 10.128, 18.396], [0.063, 0.885, 14.175], [2.061, 1.108, 17.38], [5.1, 5.886, 15.078], [3.392, 1.354, 16.116], [0.579, 6.344, 17.339], [6.013, 6.906, 16.443], [2.238, 4.38, 15.015], [8.084, 2.521, 17.105], [1.99, 2.727, 17.736], [8.427, 4.688, 18.664], [0.333, 0.53, 12.633], [7.122, 3.978, 17.441], [8.905, 7.746, 19.233], [3.736, 3.909, 19.54], [9.697, 6.934, 11.842], [8.448, 9.412, 17.168], [1.255, 2.465, 21.21], [8.08, 2.155, 14.085], [3.275, 5.836, 14.897], [10.064, 9.04, 17.296], [5.906, 5.967, 17.899], [8.813, 5.821, 20.929], [3.537, 9.494, 20.558], [10.437, 9.357, 12.406]]}, "structure_after_r2SCAN": {"cell_angstrom": [10.5, 10.5, 30.0], "elements": "Si O O O O O O O O O Si O Si O O Si Si Si O O O O Si O O O O O Si O O Si O O O Si Si O O O O O O O O Si O Si O O Si Si Si O Si Si Si Si O O Si O O Si O O O Si O O Si O O O Hf Hf Hf O O Hf Hf O O O O Hf O O O Hf O O Hf O O O Hf O O Hf Hf Hf O Hf O O O O Hf O Hf O O O Hf Hf O O O O Hf O Hf O Hf O O O O Hf O O O O O O O Hf O O O O Hf Hf O V O O V O V O O O V O O O O V W O O O V O O W O O O O O", "tags": "10111111100010110000100100100100111111000100100010111111100011001100011121121111111122221112121212122121122122222111212221212212122211211121122211111111111111111111111111111", "positions_angstrom": [[6.726, 4.151, 11.456], [1.604, 3.578, 8.53], [9.166, 1.693, 9.234], [10.337, 3.762, 10.428], [7.409, 5.563, 11.967], [8.129, 9.912, 9.955], [6.838, 0.446, 12.144], [5.678, 4.608, 10.286], [5.608, 9.355, 10.436], [5.848, 6.997, 8.893], [1.526, 3.075, 6.997], [8.261, 9.441, 5.266], [9.276, 2.577, 10.546], [1.726, 1.472, 6.932], [4.716, 7.357, 16.268], [0.363, 8.059, 11.59], [8.939, 3.014, 5.912], [4.393, 4.19, 6.939], [9.164, 0.213, 7.389], [5.529, 4.785, 5.88], [4.014, 0.903, 10.352], [5.599, 0.946, 6.094], [9.341, 0.075, 5.771], [5.419, -0.187, 16.569], [7.541, 5.536, 7.45], [2.897, 3.779, 6.333], [9.831, 1.568, 11.71], [0.413, 10.182, 5.509], [8.28, 0.438, 8.709], [1.831, 7.531, 11.982], [4.138, 5.215, 8.172], [7.196, 8.347, 5.898], [1.761, 5.398, 10.53], [7.462, 8.255, 11.822], [1.44, 0.573, 9.82], [4.789, 1.153, 15.806], [1.557, 9.503, 9.348], [6.14, 3.098, 12.553], [1.435, 9.415, 7.749], [3.192, 10.084, 5.861], [8.231, 4.339, 5.208], [5.358, 1.231, 14.268], [5.116, 2.912, 7.635], [6.744, 0.899, 8.424], [8.28, 6.752, 9.72], [7.1, 5.345, 5.89], [7.702, 2.66, 6.936], [7.386, 6.855, 8.394], [3.022, 9.032, 9.862], [7.171, 6.848, 5.21], [1.387, 3.923, 10.072], [4.902, 5.809, 9.494], [2.53, 1.309, 10.809], [7.865, 3.261, 10.758], [4.351, 9.95, 9.679], [8.174, 6.864, 11.353], [7.019, 9.674, 11.154], [1.708, 10.411, 6.493], [7.702, 8.119, 7.427], [9.097, 1.572, 5.12], [6.58, 1.656, 13.272], [3.14, 5.526, 12.901], [4.488, 10.1, 8.09], [6.295, 1.896, 7.233], [0.432, 8.581, 10.04], [5.288, 2.501, 16.619], [5.653, 8.899, 5.916], [4.717, 10.113, 6.481], [10.487, 3.394, 6.423], [2.344, 2.894, 10.87], [2.707, 6.249, 11.529], [3.993, 6.551, 10.6], [4.275, 5.326, 24.687], [0.845, 7.227, 19.09], [1.139, 3.856, 16.84], [5.714, 8.83, 23.16], [9.177, 1.378, 15.575], [2.219, 6.906, 15.136], [2.904, 9.102, 17.421], [7.22, 0.04, 20.519], [2.256, 7.155, 20.616], [2.919, 5.171, 16.78], [5.911, 1.869, 21.073], [5.942, 5.559, 20.743], [1.833, 5.328, 24.636], [0.463, 1.829, 23.155], [9.526, 8.828, 24.687], [4.599, 0.079, 22.869], [7.358, 7.346, 16.274], [4.508, 5.09, 19.384], [3.409, 0.546, 18.895], [9.848, 7.079, 22.872], [2.024, 7.015, 17.283], [4.6, 7.078, 22.874], [8.185, 9.656, 18.286], [9.849, 3.579, 22.871], [9.986, 8.83, 19.268], [1.833, 1.829, 24.628], [0.473, 0.261, 16.34], [8.379, 3.577, 24.264], [5.716, 1.828, 23.165], [7.47, 3.452, 20.523], [9.526, 5.328, 24.687], [7.368, 7.192, 20.648], [0.686, 8.864, 21.027], [4.599, 3.577, 22.873], [1.875, 0.076, 22.673], [0.695, 3.868, 18.916], [0.464, 5.329, 23.161], [1.833, 8.832, 24.634], [3.127, 3.576, 24.261], [7.084, 1.831, 24.643], [7.127, 3.574, 22.68], [5.393, 8.421, 18.515], [1.843, 3.568, 20.566], [9.912, 5.441, 19.262], [7.127, 0.084, 22.68], [3.472, 1.638, 21.065], [7.126, 7.078, 22.679], [4.274, 8.828, 24.684], [3.127, 0.077, 24.259], [8.351, 1.721, 20.389], [5.713, 5.327, 23.163], [3.305, 6.638, 18.809], [3.128, 7.077, 24.262], [7.084, 8.832, 24.634], [6.116, 8.754, 21.055], [1.877, 3.58, 22.675], [0.912, -0.248, 18.827], [8.378, 7.078, 24.263], [9.527, 1.827, 24.684], [9.848, 0.078, 22.869], [10.113, 3.028, 16.004], [8.439, -0.608, 15.579], [4.274, 1.826, 24.687], [5.897, 3.274, 19.104], [5.693, 0.435, 19.143], [2.05, -0.011, 20.547], [7.084, 5.329, 24.636], [7.255, 4.42, 15.928], [0.658, 5.339, 20.976], [1.876, 7.078, 22.678], [0.464, 8.828, 23.159], [8.379, 0.078, 24.264], [3.204, 5.27, 20.908], [4.53, 1.803, 19.766], [8.574, 9.017, 20.736], [2.114, 0.762, 12.294], [4.59, 9.693, 18.009], [0.195, 1.047, 14.111], [1.869, 0.443, 17.187], [4.952, 5.257, 14.924], [3.201, 0.852, 15.903], [0.391, 5.697, 17.197], [5.918, 6.312, 16.21], [2.091, 3.912, 14.824], [7.821, 1.894, 17.022], [1.778, 2.051, 17.605], [8.211, 4.078, 18.532], [0.406, 0.553, 12.611], [6.909, 3.409, 17.293], [8.694, 7.1, 19.081], [3.485, 3.304, 19.256], [9.727, 6.941, 11.822], [8.409, 8.762, 16.813], [0.921, 1.821, 21.017], [7.954, 1.835, 14.079], [3.115, 5.372, 14.811], [10.012, 8.328, 17.077], [5.759, 5.415, 17.701], [8.524, 5.209, 20.793], [3.21, 8.858, 20.625], [10.49, 9.358, 12.51]]}, "run_times": ["melt and quench of 2 cells with the learned potential PET-MAD, 64 runs (173 atoms): 3,516 to 6,441 s each on 4 vCPUs (AMD EPYC).", "r²SCAN relaxation, 128 runs (173 atoms): 107 to 1,546 s each on 16 vCPUs (AMD EPYC, Intel Xeon).", "HSE06 single point, 4 runs (173 atoms): 647 to 3,188 s each on 16 vCPUs (AMD EPYC, Intel Xeon)."]}